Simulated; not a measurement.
{"material": "amorphous Si₀.₉Al₀.₁O₁.₁₉N₀.₅₁ on GaN", "family": "amorphous insulators on GaN and silicon carbide", "design": {"channel": "GaN", "host": "Si", "guest": "Al", "share": 0.1, "nitrogen": 0.3}, "what": "one cell of amorphous Si₀.₉Al₀.₁O₁.₁₉N₀.₅₁", "formula": "Al5N23O53Si40", "method": "Quenched from the melt with the learned potential PET-MAD, which also gave the vibrations, and relaxed with its cell in r²SCAN (our DFT code). The gap with vibrations is from one snapshot, so its difference from the gap at rest is noisy. A gap is at Γ. It passes over one filled level for every 20 anions, and up to as many empty ones that are spread over fewer than ten atoms. The optical permittivity is from r²SCAN in VASP.", "check_against_measurements": {"summary": "Barriers for holes were compared with 18 photoemission values from three groups, mostly of simple oxides on GaN. A change of insulator within one group's values was 0.63 eV off, against 1.03 eV for predicting no change, but among the metal oxides alone it was hardly better than predicting no change. Barriers for electrons failed the same check (1.6 eV off, no better than no change), and oxynitrides, the interface's own dipole and the other properties are unchecked.", "properties": {"barrier for holes": {"bar": "missed, with an error in a change of 0.63 eV, where 0.5 was allowed and predicting no change gives 1.03", "least_change_taken_as_resolved": "0.65 eV"}}, "failed": {"barrier for electrons": "an error in a change of 1.63 eV, against a bar of 0.50 and 1.60 for predicting no change"}}, "known_limit": "Against 12 measured cases on GaN and SiC, ten of this method's conduction edges were within about 0.8 eV, as often high as low. MgO's was about 3 eV too low, and that of an oxide of Al and Ti 1.5 eV too high. So a change in the barrier for electrons between insulators was no better than predicting none.", "caveats": ["By our own rule, a cell is partly crystallised if its cations' strongest Bragg peak is over half a perfect crystal's. Glassy ones have 0.15 to 0.4 of it, and some lie between.", "The hybrid's gaps of these glasses can miss those of real films by about 2 eV either way. Silica's is 9.9 eV against a measured 8.9 (Afanas'ev and Stesmans, 2000), and MgO's barriers on GaN are 2.3 eV for holes and 0.1 for electrons, against a measured 1.2 and 2.8 (Supardan and colleagues, 2019)."], "quench_ps": 13.8, "partly_crystallised": false, "density_g_cm3": 2.464, "optical_permittivity_zz": 2.594, "gap_ev": {"r2scan": 4.361, "hse06": 5.309, "dielectric_dependent_pbe0": 7.333, "dielectric_dependent_pbe0_with_vibrations": 6.739}, "cations": {"Al": {"anions_around": 4.0, "median_bond_angstrom": 1.768}, "Si": {"anions_around": 4.0, "median_bond_angstrom": 1.654}}, "largest_force_left_ev_angstrom": 0.028, "structure_from_learned_potential": {"lattice_angstrom": [[11.804, 0.0, 0.0], [0.0, 11.804, 0.0], [0.0, 0.0, 11.804]], "sites_fractional": [["O", 0.4948, 0.751, 0.325], ["O", 0.9766, 0.8362, 0.915], ["O", 0.7359, 0.5317, 0.242], ["Si", 0.3644, 0.5601, 0.8864], ["Si", 0.1889, 0.7399, 0.1494], ["Si", 0.7727, 0.9179, 0.3446], ["Si", 0.7054, 0.6741, 0.7313], ["O", 0.6078, 0.4961, 0.4157], ["O", 0.1452, 0.4872, 0.2995], ["N", 0.8611, 0.948, 0.2444], ["Si", 0.1699, 0.3912, 0.2065], ["Si", 0.3404, 0.2444, 0.8618], ["Si", 0.2633, 0.0161, 0.8156], ["Si", 0.5316, 0.7456, 0.9232], ["O", 0.8666, 0.407, 0.751], ["O", 0.7938, 0.2581, 0.926], ["Si", 0.1634, 0.6414, 0.7729], ["N", 0.3769, 0.522, 0.0278], ["Si", 0.227, 0.7396, 0.5386], ["O", 0.6518, 0.0889, 0.901], ["O", 0.8775, 0.1781, 0.2052], ["Si", 0.8832, 0.7231, 0.4175], ["Si", 0.3659, 0.2708, 0.3053], ["O", 0.9284, 0.8731, 0.6689], ["Si", 0.8911, 0.0499, 0.1556], ["O", 0.936, 0.2465, 0.5929], ["Si", 0.6926, 0.8429, 0.5231], ["O", 0.4939, 0.3238, 0.0689], ["N", 0.337, 0.7276, 0.4453], ["N", 0.547, 0.3734, 0.624], ["O", 0.7294, 0.2357, 0.7086], ["O", 0.5349, 0.6874, 0.0501], ["Si", 0.6524, 0.9529, 0.8913], ["N", 0.2553, 0.7101, 0.6748], ["O", 0.1213, 0.4275, 0.084], ["O", 0.2556, 0.2761, 0.7577], ["O", 0.763, 0.9046, 0.8369], ["Si", 0.7333, 0.1508, 0.9933], ["N", 0.3308, 0.7021, 0.1769], ["O", 0.149, 0.2208, 0.5671], ["N", 0.4033, 0.6994, 0.8689], ["O", 0.6086, 0.345, 0.2528], ["Si", 0.3408, 0.7738, 0.3046], ["Si", 0.4799, 0.2695, 0.5253], ["Si", 0.0092, 0.593, 0.5777], ["Si", 0.8714, 0.5182, 0.2589], ["O", 0.3735, 0.2063, 0.5848], ["Si", 0.3689, 0.0547, 0.2247], ["O", 0.1219, 0.637, 0.498], ["O", 0.0232, 0.0446, 0.1046], ["O", 0.6394, 0.9522, 0.3014], ["O", 0.0025, 0.0394, 0.5494], ["Si", 0.615, 0.4811, 0.2829], ["O", 0.979, 0.4594, 0.5552], ["Si", 0.1531, 0.1406, 0.2963], ["Si", 0.1348, 0.9841, 0.154], ["Si", 0.5295, 0.8916, 0.349], ["N", 0.3977, 0.929, 0.2886], ["N", 0.7491, 0.7736, 0.4006], ["O", 0.1065, 0.642, 0.1022], ["O", 0.4696, 0.2692, 0.8206], ["O", 0.6989, 0.7825, 0.6462], ["O", 0.5084, 0.5427, 0.2164], ["Si", 0.7595, 0.3219, 0.8107], ["Al", 0.6001, 0.5152, 0.5588], ["O", 0.8203, 0.0559, 0.0346], ["O", 0.0331, 0.1869, 0.3909], ["O", 0.3316, 0.1102, 0.8882], ["N", 0.311, 0.3586, 0.2013], ["O", 0.8352, 0.6765, 0.791], ["O", 0.3438, 0.9087, 0.7877], ["Si", 0.8881, 0.3728, 0.6061], ["O", 0.6242, 0.6837, 0.8396], ["N", 0.1795, 0.7536, 0.8651], ["N", 0.4556, 0.1705, 0.2381], ["Si", 0.5267, 0.3836, 0.7709], ["Si", 0.0343, 0.5318, 0.0581], ["O", 0.7653, 0.3707, 0.5461], ["O", 0.1516, 0.978, 0.8839], ["Al", 0.9263, 0.5554, 0.806], ["N", 0.5475, 0.859, 0.4923], ["O", 0.4228, 0.3318, 0.4132], ["N", 0.0424, 0.5992, 0.7144], ["O", 0.2327, 0.0666, 0.6924], ["O", 0.6505, 0.4008, 0.8321], ["Si", 0.9181, 0.9291, 0.5456], ["Al", 0.9538, 0.2677, 0.2843], ["O", 0.8961, 0.6606, 0.5439], ["Si", 0.1083, 0.8562, 0.9354], ["Al", 0.095, 0.6194, 0.3398], ["Si", 0.029, 0.1694, 0.5296], ["Si", 0.5598, 0.2523, 0.1659], ["N", 0.9712, 0.8402, 0.4366], ["N", 0.7813, 0.9587, 0.4982], ["N", 0.9405, 0.6271, 0.3269], ["Si", 0.3081, 0.7788, 0.7973], ["Si", 0.6691, 0.276, 0.5881], ["O", 0.2644, 0.1915, 0.361], ["N", 0.5967, 0.194, 0.504], ["Si", 0.1, 0.8746, 0.3828], ["N", 0.5442, 0.8845, 0.9337], ["N", 0.2428, 0.0838, 0.1665], ["O", 0.5118, 0.6342, 0.5615], ["O", 0.9213, 0.5161, 0.1306], ["N", 0.1657, 0.7649, 0.2962], ["Al", 0.884, 0.8315, 0.8016], ["Si", 0.3704, 0.3827, 0.0681], ["O", 0.9943, 0.5352, 0.9302], ["O", 0.4477, 0.4873, 0.805], ["O", 0.1761, 0.8623, 0.5009], ["Si", 0.4787, 0.7293, 0.4755], ["O", 0.6977, 0.5591, 0.6616], ["O", 0.1024, 0.2661, 0.2283], ["Si", 0.4412, 0.6168, 0.1209], ["Si", 0.2542, 0.1937, 0.6476], ["O", 0.2375, 0.5411, 0.8342], ["O", 0.9031, 0.3975, 0.3165], ["O", 0.3014, 0.3184, 0.9686], ["O", 0.6567, 0.1845, 0.1015], ["N", 0.1569, 0.8617, 0.0784], ["N", 0.1178, 0.9948, 0.3043]]}, "structure_after_r2scan": {"lattice_angstrom": [[11.91, -0.135, -0.012], [-0.135, 11.733, 0.038], [-0.012, 0.038, 11.712]], "sites_fractional": [["O", 0.4923, 0.7516, 0.326], ["O", 0.9776, 0.8305, 0.9154], ["O", 0.7384, 0.5325, 0.237], ["Si", 0.3641, 0.5581, 0.8839], ["Si", 0.1903, 0.7409, 0.1498], ["Si", 0.7728, 0.916, 0.3417], ["Si", 0.7046, 0.673, 0.7327], ["O", 0.6132, 0.5013, 0.415], ["O", 0.1448, 0.4865, 0.2991], ["N", 0.8612, 0.9442, 0.2408], ["Si", 0.172, 0.392, 0.2049], ["Si", 0.3415, 0.243, 0.8623], ["Si", 0.2615, 0.0146, 0.8134], ["Si", 0.5316, 0.7462, 0.9198], ["O", 0.8648, 0.4083, 0.7512], ["O", 0.7931, 0.2641, 0.9301], ["Si", 0.1624, 0.6379, 0.7749], ["N", 0.3782, 0.5228, 0.0273], ["Si", 0.2259, 0.7399, 0.5388], ["O", 0.6541, 0.0918, 0.9005], ["O", 0.8814, 0.177, 0.2043], ["Si", 0.8829, 0.7208, 0.4165], ["Si", 0.3656, 0.2733, 0.3067], ["O", 0.9265, 0.8716, 0.6687], ["Si", 0.8927, 0.0491, 0.1536], ["O", 0.9363, 0.2436, 0.5984], ["Si", 0.6937, 0.8416, 0.5226], ["O", 0.4947, 0.3257, 0.0696], ["N", 0.3359, 0.7293, 0.4473], ["N", 0.5483, 0.3732, 0.6237], ["O", 0.725, 0.2362, 0.7113], ["O", 0.5333, 0.6933, 0.0502], ["Si", 0.6556, 0.9553, 0.888], ["N", 0.2528, 0.7096, 0.6754], ["O", 0.1244, 0.4279, 0.0809], ["O", 0.2582, 0.2766, 0.7578], ["O", 0.7671, 0.9087, 0.8384], ["Si", 0.733, 0.1536, 0.9964], ["N", 0.3302, 0.7027, 0.1773], ["O", 0.1485, 0.2254, 0.5687], ["N", 0.404, 0.6985, 0.8652], ["O", 0.6086, 0.348, 0.2541], ["Si", 0.3398, 0.7762, 0.3055], ["Si", 0.4797, 0.2691, 0.5256], ["Si", 0.0088, 0.5916, 0.5766], ["Si", 0.8716, 0.5155, 0.2578], ["O", 0.3721, 0.206, 0.5837], ["Si", 0.3659, 0.0568, 0.2278], ["O", 0.1209, 0.6368, 0.4967], ["O", 0.023, 0.0437, 0.1012], ["O", 0.6408, 0.9499, 0.2986], ["O", 0.0052, 0.0391, 0.5504], ["Si", 0.6168, 0.4849, 0.2813], ["O", 0.981, 0.4564, 0.5545], ["Si", 0.153, 0.1419, 0.2963], ["Si", 0.1335, 0.9858, 0.1523], ["Si", 0.5298, 0.8927, 0.3491], ["N", 0.398, 0.9303, 0.2911], ["N", 0.7502, 0.771, 0.4011], ["O", 0.105, 0.6416, 0.1069], ["O", 0.4703, 0.2671, 0.8219], ["O", 0.6981, 0.7826, 0.6477], ["O", 0.5101, 0.5454, 0.2162], ["Si", 0.7569, 0.3242, 0.8126], ["Al", 0.5975, 0.5174, 0.558], ["O", 0.819, 0.0583, 0.0341], ["O", 0.0329, 0.1889, 0.3926], ["O", 0.3296, 0.1082, 0.8883], ["N", 0.3113, 0.3604, 0.2019], ["O", 0.8332, 0.6767, 0.7927], ["O", 0.3418, 0.909, 0.7866], ["Si", 0.8887, 0.37, 0.607], ["O", 0.6238, 0.6802, 0.8413], ["N", 0.181, 0.7494, 0.8692], ["N", 0.4536, 0.1737, 0.2403], ["Si", 0.5268, 0.3834, 0.7715], ["Si", 0.0361, 0.5298, 0.0582], ["O", 0.7683, 0.3664, 0.5445], ["O", 0.1498, 0.9749, 0.8805], ["Al", 0.925, 0.5582, 0.8069], ["N", 0.5502, 0.8584, 0.4927], ["O", 0.424, 0.3351, 0.4142], ["N", 0.0407, 0.6004, 0.7142], ["O", 0.2305, 0.0662, 0.6899], ["O", 0.6495, 0.402, 0.8337], ["Si", 0.9186, 0.9286, 0.5445], ["Al", 0.9558, 0.2682, 0.285], ["O", 0.8953, 0.655, 0.5429], ["Si", 0.1085, 0.8523, 0.9355], ["Al", 0.0942, 0.6186, 0.3372], ["Si", 0.0292, 0.1712, 0.532], ["Si", 0.5595, 0.2539, 0.1675], ["N", 0.9719, 0.8387, 0.4374], ["N", 0.7838, 0.9581, 0.4954], ["N", 0.9407, 0.627, 0.3243], ["Si", 0.3075, 0.7776, 0.7978], ["Si", 0.668, 0.2759, 0.5884], ["O", 0.2646, 0.1911, 0.363], ["N", 0.5936, 0.1937, 0.5045], ["Si", 0.1002, 0.8745, 0.3838], ["N", 0.545, 0.886, 0.9238], ["N", 0.2426, 0.0851, 0.1666], ["O", 0.5067, 0.6316, 0.5614], ["O", 0.9245, 0.5069, 0.1304], ["N", 0.1677, 0.7661, 0.2971], ["Al", 0.8836, 0.8321, 0.8034], ["Si", 0.3725, 0.3829, 0.0686], ["O", 0.9965, 0.5386, 0.9297], ["O", 0.4463, 0.4849, 0.8035], ["O", 0.1774, 0.8635, 0.5015], ["Si", 0.4762, 0.7297, 0.4768], ["O", 0.6955, 0.5588, 0.661], ["O", 0.1036, 0.266, 0.2276], ["Si", 0.441, 0.6194, 0.1213], ["Si", 0.2537, 0.195, 0.6467], ["O", 0.237, 0.5368, 0.8331], ["O", 0.9005, 0.3951, 0.3191], ["O", 0.3036, 0.3163, 0.9695], ["O", 0.6549, 0.1856, 0.1037], ["N", 0.1559, 0.8622, 0.0788], ["N", 0.1162, 0.9958, 0.3043]]}, "run_times": ["r²SCAN and HSE06 on the channel's crystal in our DFT code (4 atoms): 11 s on 16 vCPUs (Intel Xeon).", "melt, quench and vibrations of the glass with PET-MAD, 6 runs (121 atoms): 1,968 to 2,342 s each on 4 vCPUs (AMD EPYC).", "r²SCAN relaxation of the glass in our DFT code, 6 runs (121 atoms): 79 to 375 s each on 16 vCPUs (AMD EPYC, Intel Xeon).", "levels of the glass in our DFT code, once with HSE06 and twice with dielectric-dependent PBE0, 6 runs (121 atoms): 205 to 461 s each on 16 vCPUs (AMD EPYC, Intel Xeon).", "melt and quench of the insulator on the channel with PET-MAD, 10 runs (305 atoms): 994 to 2,190 s each on 16 vCPUs (AMD EPYC, Intel Xeon).", "r²SCAN relaxation of the stack in our DFT code, 10 runs (395 atoms): 376 to 1,124 s each on 16 vCPUs (AMD EPYC, Intel Xeon)."]}